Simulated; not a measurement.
{"formula": "C7H13O8N", "space_group": "P1", "property": "electric field gradients and quadrupole couplings", "method": {"name": "r²SCAN+rVV10", "program": "dft", "known_error": "In our tests on 74 crystals, 83 quadrupole couplings of various elements lay typically 10% from the measured ones, and within 25% four times in five, though small ones can be far off."}, "notes": ["The gradients are for atoms at rest. Vzz is the tensor's principal value of largest size. A coupling is the size of eQVzz/h, for the isotope's tabulated quadrupole moment Q (Stone, IAEA, INDC(NDS)-0833, 2021). A site's number counts its element's sites in the structure's order.", "Our tests had no ²H, and no ¹⁴N in a molecule. Where water or a CH₃, NH₃ or NH₄ group turns, a measured coupling is an average, and can be far smaller.", "The remaining notes are on the crystal's structure and ground state.", "The gap in r²SCAN+rVV10 is typically 20 to 30% too narrow, by our tests."], "caution": "Some of these results are doubtful; see the notes after them.", "values": {"sites": {"C1": {"Vzz_1e21_V_per_m2": 3.88, "asymmetry": 0.36}, "C2": {"Vzz_1e21_V_per_m2": 4.2, "asymmetry": 0.09}, "C3": {"Vzz_1e21_V_per_m2": 4.21, "asymmetry": 0.61}, "C4": {"Vzz_1e21_V_per_m2": 3.71, "asymmetry": 0.71}, "C5": {"Vzz_1e21_V_per_m2": 3.58, "asymmetry": 0.33}, "C6": {"Vzz_1e21_V_per_m2": 3.03, "asymmetry": 0.41}, "C7": {"Vzz_1e21_V_per_m2": 3.63, "asymmetry": 0.36}, "H1": {"Vzz_1e21_V_per_m2": 2.58, "asymmetry": 0.07, "isotope": "2H", "quadrupole_coupling_size_MHz": 0.178, "highest_NQR_line_MHz": 0.137}, "H2": {"Vzz_1e21_V_per_m2": 2.83, "asymmetry": 0.08, "isotope": "2H", "quadrupole_coupling_size_MHz": 0.195, "highest_NQR_line_MHz": 0.15}, "H3": {"Vzz_1e21_V_per_m2": 2.71, "asymmetry": 0.05, "isotope": "2H", "quadrupole_coupling_size_MHz": 0.187, "highest_NQR_line_MHz": 0.143}, "H4": {"Vzz_1e21_V_per_m2": 3.54, "asymmetry": 0.14, "isotope": "2H", "quadrupole_coupling_size_MHz": 0.244, "highest_NQR_line_MHz": 0.192}, "H5": {"Vzz_1e21_V_per_m2": 2.75, "asymmetry": 0.07, "isotope": "2H", "quadrupole_coupling_size_MHz": 0.19, "highest_NQR_line_MHz": 0.145}, "H6": {"Vzz_1e21_V_per_m2": 1.24, "asymmetry": 0.15, "isotope": "2H", "quadrupole_coupling_size_MHz": 0.086, "highest_NQR_line_MHz": 0.068}, "H7": {"Vzz_1e21_V_per_m2": 2.09, "asymmetry": 0.13, "isotope": "2H", "quadrupole_coupling_size_MHz": 0.144, "highest_NQR_line_MHz": 0.113}, "H8": {"Vzz_1e21_V_per_m2": 3.87, "asymmetry": 0.14, "isotope": "2H", "quadrupole_coupling_size_MHz": 0.267, "highest_NQR_line_MHz": 0.21}, "H9": {"Vzz_1e21_V_per_m2": 2.6, "asymmetry": 0.07, "isotope": "2H", "quadrupole_coupling_size_MHz": 0.179, "highest_NQR_line_MHz": 0.138}, "H10": {"Vzz_1e21_V_per_m2": 2.58, "asymmetry": 0.05, "isotope": "2H", "quadrupole_coupling_size_MHz": 0.178, "highest_NQR_line_MHz": 0.136}, "H11": {"Vzz_1e21_V_per_m2": 2.82, "asymmetry": 0.07, "isotope": "2H", "quadrupole_coupling_size_MHz": 0.195, "highest_NQR_line_MHz": 0.149}, "H12": {"Vzz_1e21_V_per_m2": 2.56, "asymmetry": 0.08, "isotope": "2H", "quadrupole_coupling_size_MHz": 0.177, "highest_NQR_line_MHz": 0.136}, "H13": {"Vzz_1e21_V_per_m2": 2.58, "asymmetry": 0.07, "isotope": "2H", "quadrupole_coupling_size_MHz": 0.178, "highest_NQR_line_MHz": 0.137}, "O1": {"Vzz_1e21_V_per_m2": -10.4, "asymmetry": 0.82, "isotope": "17O", "quadrupole_coupling_size_MHz": 6.42, "highest_NQR_line_MHz": 1.75}, "O2": {"Vzz_1e21_V_per_m2": -12.4, "asymmetry": 0.6, "isotope": "17O", "quadrupole_coupling_size_MHz": 7.69, "highest_NQR_line_MHz": 2.18}, "O3": {"Vzz_1e21_V_per_m2": 11.6, "asymmetry": 0.2, "isotope": "17O", "quadrupole_coupling_size_MHz": 7.19, "highest_NQR_line_MHz": 2.14}, "O4": {"Vzz_1e21_V_per_m2": -14.4, "asymmetry": 0.08, "isotope": "17O", "quadrupole_coupling_size_MHz": 8.94, "highest_NQR_line_MHz": 2.68}, "O5": {"Vzz_1e21_V_per_m2": -13.1, "asymmetry": 0.36, "isotope": "17O", "quadrupole_coupling_size_MHz": 8.13, "highest_NQR_line_MHz": 2.38}, "O6": {"Vzz_1e21_V_per_m2": -17.0, "asymmetry": 0.88, "isotope": "17O", "quadrupole_coupling_size_MHz": 10.5, "highest_NQR_line_MHz": 2.84}, "O7": {"Vzz_1e21_V_per_m2": 12.2, "asymmetry": 0.11, "isotope": "17O", "quadrupole_coupling_size_MHz": 7.56, "highest_NQR_line_MHz": 2.26}, "O8": {"Vzz_1e21_V_per_m2": -16.6, "asymmetry": 0.98, "isotope": "17O", "quadrupole_coupling_size_MHz": 10.3, "highest_NQR_line_MHz": 2.73}, "N": {"Vzz_1e21_V_per_m2": 2.6, "asymmetry": 0.75, "Vzz_axis": "at 84° to the line to its nearest atom, an H", "isotope": "14N", "quadrupole_coupling_size_MHz": 1.28, "highest_NQR_line_MHz": 1.21}}}, "structure": {"cell": {"a": 4.902, "b": 6.358, "c": 8.197, "alpha": 77.64, "beta": 80.49, "gamma": 80.97}, "sites": [["C", "1a", 0, 0, 0], ["C", "1a", 0.0432, 0.4085, 0.5846], ["C", "1a", 0.5962, 0.5121, 0.134], ["C", "1a", 0.6592, 0.822, 0.6239], ["C", "1a", 0.7455, 0.1586, 0.0455], ["C", "1a", 0.8473, 0.3512, 0.0927], ["C", "1a", 0.929, 0.8098, 0.5068], ["H", "1a", 0.1012, 0.8272, 0.5694], ["H", "1a", 0.1045, 0.2667, 0.5266], ["H", "1a", 0.1667, 0.6074, 0.3605], ["H", "1a", 0.184, 0.2154, 0.1933], ["H", "1a", 0.209, 0.4347, 0.6478], ["H", "1a", 0.264, 0.6781, 0.0421], ["H", "1a", 0.4483, 0.9902, 0.784], ["H", "1a", 0.5853, 0.9091, 0.1912], ["H", "1a", 0.6439, 0.2192, 0.932], ["H", "1a", 0.8302, 0.5783, 0.3876], ["H", "1a", 0.8522, 0.3884, 0.6713], ["H", "1a", 0.9113, 0.9422, 0.3976], ["H", "1a", 0.9712, 0.4318, -0.0208], ["O", "1a", 0.0087, 0.8077, 0.0836], ["O", "1a", 0.1794, 0.0763, 0.8859], ["O", "1a", 0.4473, 0.5727, 0.0116], ["O", "1a", 0.4848, 0.7019, 0.6327], ["O", "1a", 0.5399, 0.5753, 0.2696], ["O", "1a", 0.5521, 0.066, 0.1803], ["O", "1a", 0.6365, 0.9775, 0.7096], ["O", "1a", 1.0005, 0.2889, 0.2297], ["N", "1a", 0.9898, 0.6004, 0.4484]], "relaxed_in": "r²SCAN+rVV10", "starting_structure": "a measured one from the Crystallography Open Database"}, "ground_state": {"method": "r²SCAN+rVV10", "program": "dft", "energy_above_hull_meV_per_atom": 149, "magnetic_order": "none"}, "notes_on_the_results": {"notes": ["By Löwdin's projections, N's p orbital along the axis of Vzz holds 1.21 electrons, and the two across it 1.37 each on average. These counts move charge from anions to cations, so they compare only between sites with like neighbours, and to about 0.03 electron. In our tests an imbalance of under 0.2 electron followed the gradient poorly.", "Where the asymmetry is near 1, Vzz's sign and axis say little."]}, "run_times": {"this_property": ["r²SCAN+rVV10 single point with electric field gradients (29 atoms, 168 k-points): 20 s on 16 vCPUs (AMD EPYC).", "r²SCAN+rVV10 single point (29 atoms, 168 k-points): 26 s on 16 vCPUs (AMD EPYC).", "Together these used 12 vCPU-minutes."]}}